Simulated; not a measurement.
{"formula": "NaBa3Os2O9", "space_group": "P6_3/mmc", "property": "a calculation that gave no result", "of": {"calculation": "magnetocrystalline anisotropy", "settings": {"functional": "r2SCAN", "self-consistent": false}}, "method": {"name": "magnetocrystalline anisotropy, for the crystal as relaxed in r²SCAN", "program": "dft"}, "notes": ["The remaining notes are on the crystal's structure and ground state.", "A real form can lie above another if it is made at high pressure or temperature. DFT can also misrank two forms, as r²SCAN puts rutile above anatase, and hcp Co above bcc.", "Without a U, r²SCAN can turn an insulating oxide or halide with moments into a metal.", "The magnetic orders were compared without spin–orbit coupling, which is strong on Os, and can change which is lowest.", "r²SCAN can give a metal moments that are too large, or that the real one lacks, and can choose the wrong order."], "caution": "The crystal's structure or ground state is in some doubt; see the notes after the results.", "structure": {"cell": {"a": 5.9, "c": 14.281}, "sites": [["Na", "2a", 0, 0, 0], ["Ba", "2b", 0, 0, 0.25], ["Ba", "4f", "1/3", "2/3", 0.0883], ["Os", "4f", "1/3", "2/3", 0.6624], ["O", "6h", 0.5082, 0.0164, 0.25], ["O", "12k", 0.18, 0.36, 0.5913]], "relaxed_in": "r²SCAN", "starting_structure": "a measured one from the Crystallography Open Database"}, "ground_state": {"method": "r²SCAN", "program": "dft", "energy_above_hull_meV_per_atom": 14, "magnetic_order": "ferromagnetic"}, "notes_on_the_results": {"notes": ["The anisotropy is not settled, since the spins' response to spin–orbit coupling could not be solved.", "The remaining notes are on the crystal's structure and ground state.", "The crystal lies 14 meV per atom above another structure of this formula, one from Alexandria in space group P-3m1.", "The Os ions lie on a symmetry axis and, by a rough count from the net moment, may have their d level partly filled. Uniform strains that split it led to no clearly lower state, but no run started from a Jahn–Teller distortion that alternates from ion to ion. So r²SCAN could have missed a gap that needs such a distortion, or an order of the orbitals or charges.", "The ground state's Fermi level lies about 0.3 eV below a gap of about 0.6 eV, with 2 holes between them for every 30 atoms.", "Spin–orbit coupling takes the ground state's density of states at the Fermi level from 0.31 to 0.38 per eV per atom."]}, "run_times": {"this_calculation": ["r²SCAN single point with force-theorem magnetic anisotropy, stopped by an error (30 atoms, 147 k-points, spin-polarised): 55 s on 16 vCPUs (AMD EPYC)."]}}